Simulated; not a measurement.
{"formula": "K2SiH2F4", "space_group": "C2/m", "property": "electric field gradients and quadrupole couplings", "method": {"name": "r²SCAN", "program": "dft", "known_error": "In our tests on 74 crystals, 83 quadrupole couplings of various elements lay typically 10% from the measured ones, and within 25% four times in five, though small ones can be far off."}, "notes": ["The gradients are for atoms at rest. Vzz is the tensor's principal value of largest size. A coupling is the size of eQVzz/h, for the isotope's tabulated quadrupole moment Q (Stone, IAEA, INDC(NDS)-0833, 2021).", "Our tests had no ²H.", "The remaining notes are on the crystal's structure and ground state.", "The gap in r²SCAN is typically 20 to 30% too narrow, by our tests."], "caution": "Some of these results are doubtful; see the notes after them.", "structure": {"cell": {"a": 9.462, "b": 5.528, "c": 4.517, "beta": 92.8}, "sites": [["K", "4i", 0.3432, 0, 0.2884], ["Si", "2a", 0, 0, 0], ["H", "4i", 0.1202, 0, 0.7906], ["F", "8j", 0.0878, 0.2263, 0.2097]], "relaxed_in": "r²SCAN", "starting_structure": "a calculated one from the Alexandria database"}, "values": {"sites": {"K": {"Vzz_1e21_V_per_m2": 0.43, "asymmetry": 0.91, "Vzz_axis": "at 79° to its shortest bond (to F)", "isotope": "39K", "quadrupole_coupling_size_MHz": 0.627, "highest_NQR_line_MHz": 0.354}, "Si": {"Vzz_1e21_V_per_m2": -9.34, "asymmetry": 0.03}, "H": {"Vzz_1e21_V_per_m2": 1.22, "asymmetry": 0.09, "isotope": "2H", "quadrupole_coupling_size_MHz": 0.084, "highest_NQR_line_MHz": 0.065}, "F": {"Vzz_1e21_V_per_m2": 10.1, "asymmetry": 0.11}}}, "ground_state": {"method": "r²SCAN", "program": "dft", "energy_above_hull_meV_per_atom": 0, "magnetic_order": "none"}, "notes_on_the_results": {"notes": ["Where the asymmetry is near 1, Vzz's sign and axis say little."]}, "run_times": {"this_property": ["r²SCAN single point with electric field gradients (9 atoms, 320 k-points): 15 s on 4 vCPUs (Intel Xeon)."]}}